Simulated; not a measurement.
{"formula": "NbOI2Br", "space_group": "C2", "property": "spin–orbit splittings at the band edges", "method": {"name": "r²SCAN with spin–orbit coupling", "program": "dft", "known_error": "In our tests on 11 semiconductors with no atom heavier than tellurium, r²SCAN's split-off energies were typically 5% under the measured ones (in Carrier and Wei, arXiv:cond-mat/0403409), while its gaps are usually too narrow, and its spin splittings have had only one test against measurement (Sakano et al., arXiv:1205.3005)."}, "notes": ["The bands, and so the gap, were made self-consistent with spin–orbit coupling, with no atom moved.", "Coordinates of k are in the reciprocal axes of the conventional cell.", "The remaining notes are on the crystal's structure and ground state.", "The gap of a halide in r²SCAN+rVV10 is typically 25 to 35% too narrow, by our tests.", "With spin–orbit coupling a gap in r²SCAN+rVV10 is usually too narrow, so it needn't be nearer the real one than the gap without."], "structure": {"cell": {"a": 14.355, "b": 3.895, "c": 12.164, "beta": 118.92}, "sites": [["Nb", "4c", 0.116, 0, 0.1858], ["O", "4c", 0.109, 0.536, 0.1754], ["I", "4c", 0.106, 0.0415, 0.3982], ["I", "4c", 0.1743, 0.5424, 0.7234], ["Br", "4c", 0.097, 0.0496, 0.9528]], "relaxed_in": "r²SCAN+rVV10", "starting_structure": "a calculated one, made by putting other elements into a structure from the Materials Project or the Crystallography Open Database and relaxing it with the learned potential PET-OMat"}, "values": {"r²SCAN_gap_without_the_coupling_eV": 1.3, "r²SCAN_gap_with_the_coupling_eV": 1.15, "valence_top_at": "near k = (0.17, 0, 0.04)", "conduction_bottom_at": "near k = (0.5, 0, 0)", "valence_spin_splitting_meV": 63, "valence_spin_splitting_coefficient_α_eV_Å": 0.47, "conduction_spin_splitting_meV": 29}, "ground_state": {"method": "r²SCAN+rVV10", "program": "dft", "energy_above_hull_meV_per_atom": 2, "magnetic_order": "none"}, "notes_on_the_results": {"notes": ["Without the coupling, neither edge is a threefold level that lies clear of the other bands, so no split-off energy is given.", "Spins at the valence edge: the band's two branches lie 63 meV apart. The edge lies 0.098 Å⁻¹ from Γ, where time reversal makes them meet, and 25 meV higher than the band there. Near Γ they part by 2αk, with a linear coefficient α of 0.47 eV Å roughly along [1 0 1] and next to nothing across it. The spins keep mostly to one axis, roughly along [1 0 0]. Their component along it makes up 100% of their squared length, with each direction of k weighted by its splitting squared. Rashba's pattern makes up 31% of the spins' squared length, with the same weights.", "Spins at the conduction edge: the band's two branches lie 29 meV apart, with their spins along [1 0 −2]. The edge is a valley away from the k-points at which time reversal makes them meet, so it has no linear coefficient. Of such points the band comes nearest to the edge at the zone-boundary point k = (1, 0, 0), 21 meV higher, near which its branches part by 2αk, with α of 0.11 eV Å roughly along [1 0 3], 0.05 roughly along [1 0 0], and next to nothing at right angles to both."]}, "run_times": {"this_property": ["r²SCAN single point, 2 runs (10 atoms): 15 s (36 k-points) and 47 s (135 k-points) on 4 vCPUs (Intel Xeon).", "r²SCAN single point with band energies (10 atoms, 36 k-points, bands at 100 k-points): 21 s on 16 vCPUs (Intel Xeon).", "r²SCAN single point with band energies, 2 runs (10 atoms, 36 k-points): 26 s (bands at 10 k-points) and 54 s (bands at 42 k-points) on 4 vCPUs (Intel Xeon).", "r²SCAN+SOC single point with band energies (10 atoms, 36 k-points, with a search for the band edges over many further k-points): 63 s on 16 vCPUs (Intel Xeon).", "Together these used 32 vCPU-minutes."]}}